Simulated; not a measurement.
{"material": "amorphous Zr₀.₆Nb₀.₄O₂.₂ on GaN", "family": "amorphous insulators on GaN and silicon carbide", "design": {"channel": "GaN", "host": "Zr", "guest": "Nb", "share": 0.4, "nitrogen": 0}, "what": "one cell of amorphous Zr₀.₆Nb₀.₄O₂.₂", "formula": "Nb12Zr18O66", "method": "Quenched from the melt with the learned potential PET-MAD, which also gave the vibrations, and relaxed with its cell in r²SCAN (our DFT code). The gap with vibrations is from one snapshot, so its difference from the gap at rest is noisy. A gap is at Γ. It passes over one filled level for every 20 anions, and up to as many empty ones that are spread over fewer than ten atoms. The optical permittivity is from r²SCAN in VASP.", "check_against_measurements": {"summary": "Barriers for holes were compared with 18 photoemission values from three groups, mostly of simple oxides on GaN. A change of insulator within one group's values was 0.63 eV off, against 1.03 eV for predicting no change, but among the metal oxides alone it was hardly better than predicting no change. Barriers for electrons failed the same check (1.6 eV off, no better than no change), and oxynitrides, the interface's own dipole and the other properties are unchecked.", "properties": {"barrier for holes": {"bar": "missed, with an error in a change of 0.63 eV, where 0.5 was allowed and predicting no change gives 1.03", "least_change_taken_as_resolved": "0.65 eV"}}, "failed": {"barrier for electrons": "an error in a change of 1.63 eV, against a bar of 0.50 and 1.60 for predicting no change"}}, "known_limit": "Against 12 measured cases on GaN and SiC, ten of this method's conduction edges were within about 0.8 eV, as often high as low. MgO's was about 3 eV too low, and that of an oxide of Al and Ti 1.5 eV too high. So a change in the barrier for electrons between insulators was no better than predicting none.", "caveats": ["By our own rule, a cell is partly crystallised if its cations' strongest Bragg peak is over half a perfect crystal's. Glassy ones have 0.15 to 0.4 of it, and some lie between.", "The hybrid's gaps of these glasses can miss those of real films by about 2 eV either way. Silica's is 9.9 eV against a measured 8.9 (Afanas'ev and Stesmans, 2000), and MgO's barriers on GaN are 2.3 eV for holes and 0.1 for electrons, against a measured 1.2 and 2.8 (Supardan and colleagues, 2019)."], "quench_ps": 14.1, "partly_crystallised": false, "density_g_cm3": 4.596, "optical_permittivity_zz": 4.115, "gap_ev": {"r2scan": 4.023, "hse06": 5.012, "dielectric_dependent_pbe0": 5.716, "dielectric_dependent_pbe0_with_vibrations": 5.241}, "cations": {"Nb": {"anions_around": 5.25, "median_bond_angstrom": 1.914}, "Zr": {"anions_around": 6.222, "median_bond_angstrom": 2.123}}, "largest_force_left_ev_angstrom": 0.037, "structure_from_learned_potential": {"lattice_angstrom": [[11.155, 0.0, 0.0], [0.0, 11.155, 0.0], [0.0, 0.0, 11.155]], "sites_fractional": [["O", 0.6685, 0.9997, 0.0543], ["O", 0.599, 0.4568, 0.8119], ["Nb", 0.6439, 0.5753, 0.1154], ["Nb", 0.1883, 0.319, 0.7878], ["O", 0.7573, 0.2212, 0.2584], ["O", 0.8517, 0.3945, 0.3827], ["O", 0.6396, 0.0277, 0.276], ["O", 0.6495, 0.7641, 0.1907], ["Zr", 0.6594, 0.3194, 0.9502], ["Nb", 0.3399, 0.9542, 0.6695], ["O", 0.7295, 0.3661, 0.6034], ["Zr", 0.8008, 0.0697, 0.1513], ["O", 0.5058, 0.8352, 0.6197], ["Nb", 0.7977, 0.7578, 0.2852], ["O", 0.9475, 0.8734, 0.6313], ["O", 0.2407, 0.1434, 0.3715], ["Zr", 0.9642, 0.6918, 0.5827], ["O", 0.2329, 0.2657, 0.6364], ["O", 0.5367, 0.1984, 0.9572], ["O", 0.7028, 0.774, 0.4261], ["Zr", 0.3732, 0.6804, 0.286], ["O", 0.811, 0.2141, 0.0288], ["O", 0.4955, 0.2336, 0.1958], ["Zr", 0.8743, 0.3692, 0.2052], ["Zr", 0.091, 0.6508, 0.3209], ["O", 0.5348, 0.1855, 0.4666], ["Nb", 0.5467, 0.7399, 0.5002], ["O", 0.795, 0.5988, 0.2147], ["O", 0.4641, 0.9253, 0.9808], ["O", 0.3312, 0.3649, 0.8706], ["O", 0.9501, 0.787, 0.9114], ["O", 0.2437, 0.5586, 0.2411], ["Nb", 0.5937, 0.4205, 0.52], ["Zr", 0.3373, 0.8037, 0.9641], ["Zr", 0.2643, 0.6824, 0.6223], ["O", 0.2218, 0.7832, 0.3153], ["O", 0.4579, 0.3672, 0.5929], ["Zr", 0.9099, 0.3545, 0.5404], ["O", 0.5994, 0.3837, 0.3591], ["O", 0.7039, 0.8984, 0.8281], ["Zr", 0.7676, 0.5176, 0.7494], ["Zr", 0.8916, 0.1982, 0.8602], ["Nb", 0.0721, 0.1578, 0.3563], ["Zr", 0.0322, 0.618, 0.8717], ["O", 0.144, 0.5919, 0.0093], ["O", 0.9772, 0.2059, 0.2264], ["O", 0.9152, 0.5149, 0.6224], ["O", 0.3858, 0.6293, 0.9469], ["O", 0.8563, 0.9107, 0.2413], ["O", 0.129, 0.6293, 0.5005], ["O", 0.9285, 0.702, 0.4048], ["O", 0.363, 0.0428, 0.5206], ["O", 0.0978, 0.6908, 0.7163], ["O", 0.0867, 0.2127, 0.8611], ["Zr", 0.587, 0.0438, 0.8837], ["Nb", 0.1321, 0.4608, 0.1144], ["O", 0.2679, 0.8415, 0.5416], ["O", 0.0, 0.3839, 0.0549], ["Zr", 0.3564, 0.2383, 0.499], ["O", 0.5186, 0.4396, 0.0307], ["O", 0.3507, 0.3555, 0.3668], ["O", 0.3131, 0.8086, 0.7737], ["O", 0.8729, 0.56, 0.8841], ["O", 0.0053, 0.0512, 0.4657], ["O", 0.7197, 0.15, 0.8254], ["O", 0.4008, 0.6409, 0.4762], ["O", 0.4714, 0.8261, 0.3631], ["O", 0.9418, 0.2106, 0.6596], ["O", 0.1793, 0.8671, 0.0259], ["O", 0.8119, 0.3575, 0.8306], ["O", 0.6486, 0.6439, 0.9759], ["O", 0.3951, 0.0026, 0.2353], ["O", 0.9521, 0.0111, 0.0551], ["O", 0.4499, 0.0383, 0.7588], ["O", 0.1037, 0.4579, 0.7867], ["Nb", 0.8552, 0.8551, 0.7937], ["Zr", 0.5322, 0.9124, 0.1609], ["O", 0.06, 0.2929, 0.4501], ["O", 0.7309, 0.4203, 0.0976], ["O", 0.3696, 0.5644, 0.7201], ["Zr", 0.0211, 0.045, 0.6474], ["O", 0.0279, 0.4879, 0.2528], ["Zr", 0.4119, 0.3924, 0.2051], ["Nb", 0.0514, 0.9015, 0.1298], ["O", 0.2604, 0.3548, 0.1123], ["Nb", 0.599, 0.1884, 0.3143], ["O", 0.9238, 0.0189, 0.8016], ["O", 0.621, 0.5847, 0.5647], ["O", 0.8182, 0.7031, 0.7048], ["O", 0.189, 0.0225, 0.7013], ["Nb", 0.4355, 0.4992, 0.86], ["O", 0.1214, 0.9886, 0.2554], ["O", 0.5002, 0.5596, 0.2266], ["O", 0.4039, 0.7734, 0.1359], ["Zr", 0.2931, 0.9553, 0.3647], ["O", 0.0052, 0.7463, 0.1862]]}, "structure_after_r2scan": {"lattice_angstrom": [[11.051, -0.022, -0.065], [-0.022, 11.199, 0.054], [-0.065, 0.054, 11.131]], "sites_fractional": [["O", 0.6714, 0.9998, 0.0569], ["O", 0.6015, 0.4547, 0.8143], ["Nb", 0.6398, 0.5761, 0.1109], ["Nb", 0.1905, 0.3192, 0.7927], ["O", 0.7419, 0.2325, 0.2416], ["O", 0.8425, 0.3886, 0.3847], ["O", 0.642, 0.0313, 0.28], ["O", 0.6557, 0.7642, 0.1831], ["Zr", 0.6633, 0.3173, 0.9458], ["Nb", 0.3472, 0.9546, 0.6661], ["O", 0.7285, 0.3606, 0.6029], ["Zr", 0.8035, 0.076, 0.1536], ["O", 0.5131, 0.8291, 0.6182], ["Nb", 0.8048, 0.7556, 0.279], ["O", 0.9504, 0.8702, 0.6313], ["O", 0.2338, 0.1367, 0.3857], ["Zr", 0.9668, 0.6905, 0.5843], ["O", 0.2338, 0.2704, 0.6397], ["O", 0.54, 0.1972, 0.9629], ["O", 0.7103, 0.7697, 0.4211], ["Zr", 0.3749, 0.6832, 0.288], ["O", 0.8133, 0.2137, 0.0233], ["O", 0.479, 0.2273, 0.2008], ["Zr", 0.8696, 0.377, 0.2051], ["Zr", 0.0921, 0.6497, 0.3232], ["O", 0.5467, 0.2064, 0.4731], ["Nb", 0.5564, 0.7347, 0.4993], ["O", 0.7954, 0.5942, 0.2122], ["O", 0.4629, 0.9289, 0.9833], ["O", 0.3357, 0.3707, 0.8717], ["O", 0.9492, 0.7846, 0.9104], ["O", 0.2459, 0.5565, 0.2449], ["Nb", 0.5932, 0.4105, 0.5107], ["Zr", 0.3352, 0.8063, 0.9663], ["Zr", 0.2715, 0.6835, 0.6244], ["O", 0.2205, 0.7841, 0.3105], ["O", 0.4548, 0.3769, 0.589], ["Zr", 0.9092, 0.3521, 0.542], ["O", 0.5857, 0.3885, 0.3428], ["O", 0.7025, 0.8971, 0.8294], ["Zr", 0.7658, 0.5149, 0.7433], ["Zr", 0.8942, 0.1964, 0.8563], ["Nb", 0.0638, 0.1533, 0.3577], ["Zr", 0.0299, 0.6152, 0.8734], ["O", 0.1375, 0.5938, 0.0163], ["O", 0.9624, 0.1996, 0.2293], ["O", 0.9163, 0.5136, 0.6196], ["O", 0.3742, 0.6305, 0.9523], ["O", 0.8582, 0.9134, 0.24], ["O", 0.1338, 0.6312, 0.5018], ["O", 0.9311, 0.699, 0.4059], ["O", 0.38, 0.0424, 0.5174], ["O", 0.1029, 0.687, 0.7188], ["O", 0.0909, 0.2098, 0.8647], ["Zr", 0.5897, 0.0442, 0.8864], ["Nb", 0.1334, 0.4612, 0.1203], ["O", 0.2734, 0.8424, 0.5381], ["O", 0.9997, 0.3821, 0.0632], ["Zr", 0.355, 0.2377, 0.5045], ["O", 0.5175, 0.4397, 0.0354], ["O", 0.3399, 0.3506, 0.3702], ["O", 0.3179, 0.8126, 0.7727], ["O", 0.8672, 0.5606, 0.8826], ["O", 0.9883, 0.0517, 0.4647], ["O", 0.7177, 0.1526, 0.8214], ["O", 0.4045, 0.6413, 0.4758], ["O", 0.4814, 0.8216, 0.3606], ["O", 0.9459, 0.2087, 0.66], ["O", 0.1755, 0.8659, 0.03], ["O", 0.8193, 0.3564, 0.8242], ["O", 0.6317, 0.6434, 0.9693], ["O", 0.396, 0.0008, 0.2395], ["O", 0.9525, 0.0115, 0.0531], ["O", 0.4536, 0.0419, 0.7577], ["O", 0.1018, 0.4551, 0.7927], ["Nb", 0.8535, 0.8531, 0.7922], ["Zr", 0.5348, 0.9132, 0.1628], ["O", 0.0569, 0.29, 0.4472], ["O", 0.7342, 0.4261, 0.0865], ["O", 0.3804, 0.5719, 0.7246], ["Zr", 0.0211, 0.042, 0.6454], ["O", 0.0274, 0.4874, 0.2588], ["Zr", 0.4123, 0.3945, 0.2139], ["Nb", 0.0475, 0.9015, 0.1322], ["O", 0.2621, 0.3571, 0.113], ["Nb", 0.5939, 0.1895, 0.3123], ["O", 0.9234, 0.0169, 0.7977], ["O", 0.6269, 0.5746, 0.5587], ["O", 0.8169, 0.7027, 0.7016], ["O", 0.1944, 0.0241, 0.6904], ["Nb", 0.4398, 0.5054, 0.8696], ["O", 0.1178, 0.9907, 0.2576], ["O", 0.4988, 0.5654, 0.2231], ["O", 0.4046, 0.7767, 0.1363], ["Zr", 0.292, 0.956, 0.3671], ["O", 0.9954, 0.7457, 0.1899]]}, "run_times": ["r²SCAN and HSE06 on the channel's crystal in our DFT code (4 atoms): 11 s on 16 vCPUs (Intel Xeon).", "melt, quench and vibrations of the glass with PET-MAD, 6 runs (96 atoms): 1,374 to 2,342 s each on 4 vCPUs (AMD EPYC).", "r²SCAN relaxation of the glass in our DFT code, 6 runs (96 atoms): 196 to 757 s each on 16 vCPUs (Intel Xeon).", "levels of the glass in our DFT code, once with HSE06 and twice with dielectric-dependent PBE0, 6 runs (96 atoms): 239 to 352 s each on 16 vCPUs (AMD EPYC, Intel Xeon).", "melt and quench of the insulator on the channel with PET-MAD, 10 runs (289 atoms): 1,185 to 1,449 s each on 16 vCPUs (AMD EPYC).", "r²SCAN relaxation of the stack in our DFT code, 10 runs (379 atoms): 401 to 1,022 s each on 16 vCPUs (Intel Xeon)."]}